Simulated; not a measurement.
{"formula": "CaPtZn", "space_group": "Cmcm", "property": "plasma frequency and Fermi velocity", "method": {"name": "r²SCAN", "program": "The DFT code and BoltzTraP2 26.3.1", "known_error": "In our tests on 28 metals, its plasma frequencies missed the measured ones by 13% in the median and were mostly too high, most of all in the magnets Fe and FeSn, at 1.7 and 2.6 times the measured."}, "notes": ["BoltzTraP2 interpolated the bands from 5510 irreducible k-points. The sums over the Fermi surface are at 300 K, without spin–orbit coupling. The plasma frequency is Drude's, unscreened. All electrons are taken to have one mean free path λ, which isn't calculated. Correlations that make electrons heavier are left out."], "caution": "The crystal's structure or ground state is in some doubt; see the notes after the results.", "structure": {"cell": {"a": 4.147, "b": 10.329, "c": 5.543}, "sites": [["Ca", "4c", 0, 0.2878, 0.25], ["Pt", "4c", 0, 0.5742, 0.25], ["Zn", "4a", 0, 0, 0]], "relaxed_in": "r²SCAN", "starting_structure": "a calculated one from the Open Quantum Materials Database"}, "values": {"plasma_frequency_eV": 4.76, "rms_fermi_velocity_1e5_m_per_s": 6.82, "resistivity_times_mean_free_path_1e-16_ohm_m2": 16.6, "lowest_plasma_frequency_eV": 3.14, "highest_plasma_frequency_eV": 6.22, "resistivity_times_mean_free_path_along_best_axis_1e-16_ohm_m2": 11.3, "resistivity_times_mean_free_path_along_worst_axis_1e-16_ohm_m2": 28.3}, "ground_state": {"method": "r²SCAN", "program": "dft", "energy_above_hull_meV_per_atom": 52, "magnetic_order": "none"}, "notes_on_the_results": {"notes": ["The plasma frequency is 6.22 eV along a, 4.41 along c and 3.14 along b, with a root mean square of 4.76. On their own k-mesh, these sums have 0.37 states per eV and atom at the Fermi level.", "The resistivity times λ is 11.3 × 10⁻¹⁶ Ω m² along a, 17.5 along c and 28.3 along b, with a harmonic mean of 16.6.", "The remaining notes are on the crystal's structure and ground state.", "The crystal lies 52 meV per atom above another structure of this formula, one built by analogy with a form of CaPdZn, in space group Pnma."]}, "run_times": {"this_property": ["r²SCAN single point with band energies (6 atoms, 384 k-points, bands at 120 k-points): 16 s on 4 vCPUs (Intel Xeon).", "r²SCAN single point with band energies, 10 runs (6 atoms, 384 k-points): from 7 s (bands at 285 k-points) to 23 s (bands at 1,994 k-points) on 16 vCPUs (Intel Xeon), summing to 2.3 min.", "BoltzTraP2, band interpolation and Boltzmann transport, 4 runs (6 atoms, 4 bands): from 6 s (120 irreducible k-points) to 22 s (1,994 irreducible k-points) on 4 vCPUs (AMD EPYC), summing to 43 s.", "BoltzTraP2, band interpolation and Boltzmann transport (6 atoms, 4 bands, 5,510 irreducible k-points): 96 s on 32 vCPUs (AMD EPYC).", "Together these used 92 vCPU-minutes."]}}